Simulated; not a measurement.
{"formula": "K2NHS2O6", "space_group": "C2/c", "property": "refractive index and optical absorption", "method": {"name": "r²SCAN by independent particles, moved to HSE06's gap, without excitons, local fields, phonons or spin–orbit coupling", "program": "dft", "known_error": "In our tests on 54 crystals with direct gaps over 1.2 eV, it missed the refractive index measured below the gap by 3% on average, while Abbe numbers were about a quarter too high, and absorption near the edge was often only half the measured."}, "notes": ["The onsets share the error of HSE06's gap. In our tests on 19 crystals other than halides to which it gave over 6 eV, HSE06 missed the measured gap, mostly an edge of absorption, by 0.65 eV on average, and was usually too narrow.", "The remaining notes are on the crystal's structure and ground state.", "A real form can lie above another if it is made at high pressure or temperature. DFT can also misrank two forms, as r²SCAN puts rutile above anatase, and hcp Co above bcc.", "The gap in r²SCAN is typically 20 to 30% too narrow, by our tests."], "structure": {"cell": {"a": 12.408, "b": 7.608, "c": 7.069, "beta": 89.83}, "sites": [["K", "8f", 0.1568, 0.1355, 0.3615], ["N", "4e", 0, 0.5797, 0.25], ["H", "4e", 0, 0.4467, 0.25], ["S", "8f", 0.0996, 0.3245, 0.8674], ["O", "8f", 0.0536, 0.2351, 0.032], ["O", "8f", 0.1481, 0.1983, 0.7369], ["O", "8f", 0.1694, 0.4714, 0.9136]], "relaxed_in": "r²SCAN", "starting_structure": "a measured one from the Crystallography Open Database"}, "values": {"refractive_index_at_long_wavelengths": 1.56, "electronic_permittivity": 2.45, "refractive_index_at_589_nm": 1.57, "birefringence_at_long_wavelengths": 0.008, "birefringence_at_589_nm": 0.008, "abbe_number": 79, "onset_of_direct_absorption_at_1_per_μm_eV": 8.46, "onset_above_band_gap_eV": 1.3, "onset_of_direct_absorption_at_10_per_μm_eV": 8.95, "direct_absorption_at_589_nm_per_μm": 0, "efficiency_of_an_ideal_solar_cell_0.5_μm_thick_by_direct_absorption_percent": 0.0}, "ground_state": {"method": "r²SCAN", "program": "dft", "energy_above_hull_meV_per_atom": 55, "magnetic_order": "none"}, "notes_on_the_results": {"notes": ["Every transition is moved up by 1.12 eV, which makes the least direct gap 7.26 eV, as in HSE06. The band gap in HSE06 is 7.16 eV, and without phonons nothing is absorbed between the two.", "The transition across r²SCAN's least direct gap, at Γ, is forbidden or nearly so: its Kane energy 2|p|²/m is under 0.01 eV. The first transition at that point whose mean Kane energy is 1 eV or more lies 1.85 eV higher.", "Direct absorption that is under 1 per μm, but can still matter in a thick piece, begins at the least direct gap of 7.26 eV.", "Some polarisation reaches 1 per μm at 8.35 eV, and at 8.54 eV all of them do, a spread of 0.19 eV. The first polarisation lies along b and the last at 9° from a, 90° apart.", "Up to 14 eV, the mean ε₂, smoothed, has peaks of 3.0 at 10.0 eV, 3.3 at 10.8 eV and 2.7 at 12.5 eV.", "The remaining notes are on the crystal's structure and ground state.", "Another structure of this formula, one from the Materials Project in space group Cc, lies 7 meV per atom below the crystal."]}, "run_times": {"this_property": ["HSE06 single point with band energies (24 atoms, 18 k-points, bands at 4 k-points): 21 s on 16 vCPUs (AMD EPYC).", "r²SCAN single point with independent-particle optics, 2 runs (24 atoms, 50 k-points): 28 s (1 k-point for the optics, 50 empty bands) and 10 min (77 empty bands) on 4 vCPUs (AMD EPYC).", "Together these used 48 vCPU-minutes."]}}